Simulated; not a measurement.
{"formula": "CoTiO3", "space_group": "R-3", "property": "relaxed structure and ground state", "method": {"name": "r²SCAN+rVV10", "program": "dft", "in_general": "The crystal is relaxed with density functional theory in a plane-wave PAW code, using r²SCAN+rVV10, with spin. That is r²SCAN, a meta-GGA functional, with the nonlocal rVV10 term for dispersion forces. DFT starts from a learned potential's guess (PET-MAD or PET-OMat) where that lies near the starting structure, and from the starting structure too where the guess goes far. A few collinear magnetic orders are tried wherever a moment survives, and the relaxation keeps the starting symmetry unless such an order lowers it. All this is at 0 K, for perfectly ordered crystals, without zero-point energy, spin–orbit coupling or a Hubbard U."}, "values": {"volume_Å3_per_atom": 10.11, "density_g_per_cm3": 5.09, "formation_energy_eV_per_atom": -2.515, "cohesive_energy_eV_per_atom": 6.21, "band_gap_eV": 1.29, "least_direct_gap_eV": 1.35, "magnetic_order": "antiferromagnetic", "net_spin_moment_μB_per_formula_unit": 0.0, "largest_atomic_spin_moment_μB": 2.52}, "structure": {"cell": {"a": 5.042, "c": 13.772}, "sites": [["Co", "6c", 0, 0, 0.1445], ["Ti", "6c", 0, 0, 0.3553], ["O", "18f", 0.0191, 0.3695, 0.92]], "relaxed_in": "r²SCAN+rVV10", "starting_structure": "a measured one from the Crystallography Open Database", "before_relaxation": {"space_group": "R-3", "cell": {"a": 5.065, "c": 13.92}, "sites": [["Co", "6c", 0, 0, 0.1451], ["Ti", "6c", 0, 0, 0.3535], ["O", "18f", 0.0203, 0.3777, 0.9217]]}}, "measured": ["Measured at an unlisted temperature: a = 5.065 Å and c = 13.920 Å (Newnham et al., Acta Crystallographica 17, 240, 1964; COD 2310633). The relaxed volume is 2.0% smaller. In the measured cell, the relaxed fractional coordinates put every atom within 0.05 Å of its measured place."], "notes_on_the_results": {"notes": ["Relaxed CoTiO₃: space group R-3, 10 atoms in the primitive cell, 10.11 Å³ per atom, 5.09 g/cm³", "Neighbours: Co has 6 O (3 at 2.02 and 3 at 2.15 Å) [CoO₆ octahedron, angles 77 to 102°]. Ti has 6 O (3 at 1.87 and 3 at 2.09 Å) [TiO₆ octahedron, uneven bonds, angles 80 to 103°]. O has 2 Ti at 1.87 and 2.09 Å and 2 Co at 2.02 and 2.15 Å. The shortest Co–Ti distance is 2.90 Å, Ti–Ti 2.97 Å and Co–Co 2.97 Å.", "Formation energy: −2.515 eV per atom, from ferromagnetic fcc Co (space group Fm-3m, lower in r²SCAN+rVV10 than its usual form), ω-Ti (space group P6/mmm, lower in r²SCAN+rVV10 than its usual form) and O₂ molecules.", "Cohesive energy: 6.21 eV per atom, from free atoms. The elements' own are Co 4.99, Ti 4.92, O 2.85. The calculated values leave out spin–orbit coupling, which lowers the cohesive energy of this crystal by 0.03 eV per atom, to 6.18. That estimate has only the changes in the elements' own cohesive energies.", "Magnetism: antiferromagnetic, with no net moment. Spins are parallel out to 2.97 Å, and opposed in all of the Co–Co pairs at 3.98 Å and in none at 5.04 Å. The moments within atomic spheres, whose radii are about 0.4 of each atom's shortest bond and so grow with it, are Co ±2.52, Ti ±0.04, O ±0.07 μB.", "This is the lowest state found from nine collinear starts. On the structure relaxed from parallel spins, rougher runs with fewer k-points give the states these energies in meV per Co, by the share of Co–Co pairs that are opposed: this order (none at 2.97 Å and all at 3.98 Å), −5.6; parallel, 0; 1/3 at 2.97 Å and none at 3.98 Å, +5.5; 1/3 at 2.97 Å and all at 3.98 Å, +6.7; all at 2.97 Å and all at 3.98 Å, +23. With the full k-points, and relaxed only where that promised a gain, this state lies 5.5 meV per Co below parallel spins. Relaxing this order promised next to no gain, so its structure is the one to which the parallel start relaxed. The list leaves out further states, from +14.1 up.", "Band gap (r²SCAN+rVV10): 1.29 eV, indirect. The least direct gap is 1.35 eV. That is in the zone of the magnetic cell, which is twice as large as the crystal's primitive cell and folds its bands."]}, "run_times": {"this_calculation": ["r²SCAN+rVV10 single point, 6 runs: from 9 s (10 atoms, 4×4×4 k-mesh, light settings) to 48 s (10 atoms, 98 k-points, spin-polarised) on 4 vCPUs (Intel Xeon), summing to 2.7 min.", "r²SCAN+rVV10 single point, 7 runs (spin-polarised): from 6 s (20 atoms, 32 k-points, light settings) to 32 s (20 atoms, 256 k-points) on 16 vCPUs (AMD EPYC), summing to 1.9 min.", "r²SCAN+rVV10 relaxation (10 atoms, 98 k-points, spin-polarised, 8 steps): 76 s on 16 vCPUs (Intel Xeon).", "r²SCAN+rVV10 single point with band energies, 2 runs (20 atoms, 256 k-points, spin-polarised): 37 s (bands at 18 k-points) and 43 s (bands at 46 k-points) on 16 vCPUs.", "Together these used 83 vCPU-minutes."]}}